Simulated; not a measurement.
{"formula": "Na2ZrMo3O12", "space_group": "C2/c", "property": "Bader charges", "method": {"name": "r²SCAN, with Bader's analysis of the density", "program": "our DFT code", "known_error": "In our tests on over 100 crystals, our DFT code's and VASP's mean charges of an element differed by 0.01 e in the median, and by about 0.3 e at most, in perchlorates, where our DFT code's match a calculation with all the electrons."}, "notes": ["Sites are numbered by element in the order of the structure's list, and are given only where an element's atoms differ by 0.05 e or more.", "A Bader charge is not an oxidation state: in a salt it's usually smaller, and in an alloy it also counts how the atoms share the space.", "Our own script averages the atoms' charges, and gives any maximum of the density on a bond between two like atoms of a non-metal or metalloid to those atoms.", "The remaining notes are on the crystal's structure and ground state.", "A real form can lie above another if it is made at high pressure or temperature. DFT can also misrank two forms, as r²SCAN puts rutile above anatase, and hcp Co above bcc.", "In a wide-gap oxide of Ti, V, Nb, Ta, Mo or W, the gap in r²SCAN is typically 0 to 15% below the measured edge of absorption, by our tests."], "caution": "The crystal's structure or ground state is in some doubt; see the notes after the results.", "values": {"mean_charges_e": {"Na": 0.91, "Zr": 2.74, "Mo": 2.76, "O": -1.07}, "charges_of_unlike_sites_e": {"O1": -1.15, "O2": -1.23, "O3": -0.99, "O4": -1.11, "O5": -0.91, "O6": -1.03}, "mean_basin_volumes_Å3": {"Na": 8.5, "Zr": 9.9, "Mo": 9.5, "O": 14.1}}, "structure": {"cell": {"a": 16.335, "b": 11.289, "c": 5.014, "beta": 103.74}, "sites": [["Na", "8f", 0.1625, 0.12, 0.407], ["Zr", "4e", 0, 0.3742, 0.25], ["Mo", "4e", 0, 0.8562, 0.25], ["Mo", "8f", 0.1633, 0.3933, 0.8945], ["O", "8f", 0.0493, 0.23, 0.5222], ["O", "8f", 0.0731, 0.462, 0.624], ["O", "8f", 0.0785, 0.0561, 0.9461], ["O", "8f", 0.103, 0.3092, 0.0868], ["O", "8f", 0.2184, 0.2957, 0.7441], ["O", "8f", 0.2323, 0.4705, 0.1626]], "relaxed_in": "r²SCAN", "starting_structure": "a calculated one from the Materials Project"}, "ground_state": {"method": "r²SCAN", "program": "our DFT code", "energy_above_hull_meV_per_atom": 7, "magnetic_order": "none"}, "notes_on_the_results": {"notes": ["The remaining notes are on the crystal's structure and ground state.", "The crystal's relaxation moved far from the starting structure.", "The crystal lies 7 meV per atom above another structure of this formula, one built by analogy with a form of Na₂ThMo₃O₁₂, in space group C2/c too but with its atoms arranged differently."]}, "run_times": {"this_property": ["Our DFT code, r²SCAN single point with Bader charges (36 atoms, 96 k-points): 25 s on 16 vCPUs (AMD EPYC)."]}}